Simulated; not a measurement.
{"formula": "Sr2AgZn4Si3", "space_group": "P-4m2", "property": "Bader charges", "method": {"name": "r²SCAN, with Bader's analysis of the density", "program": "our DFT code", "known_error": "In our tests on over 100 crystals, our DFT code's and VASP's mean charges of an element differed by 0.01 e in the median, and by about 0.3 e at most, in perchlorates, where our DFT code's match a calculation with all the electrons."}, "notes": ["Sites are numbered by element in the order of the structure's list, and are given only where an element's atoms differ by 0.05 e or more.", "A Bader charge is not an oxidation state: in a salt it's usually smaller, and in an alloy it also counts how the atoms share the space.", "Our own script averages the atoms' charges, and gives any maximum of the density on a bond between two like atoms of a non-metal or metalloid to those atoms.", "Electrons between the atoms, as in an electride, count as an atom's unless the density has a maximum there."], "structure": {"cell": {"a": 4.265, "c": 10.673}, "sites": [["Sr", "2g", 0, 0.5, 0.2566], ["Ag", "1a", 0, 0, 0], ["Zn", "1c", 0.5, 0.5, 0.5], ["Zn", "1d", 0, 0, 0.5], ["Zn", "2g", 0, 0.5, 0.8626], ["Si", "1b", 0.5, 0.5, 0], ["Si", "2g", 0, 0.5, 0.6318]], "relaxed_in": "r²SCAN", "starting_structure": "a calculated one from the Alexandria database"}, "values": {"mean_charges_e": {"Sr": 1.37, "Ag": -0.45, "Zn": 0.0, "Si": -0.76}, "charges_of_unlike_sites_e": {"Zn1": 0.08, "Zn2": 0.08, "Zn3": -0.08, "Si1": -0.54, "Si2": -0.88}, "mean_basin_volumes_Å3": {"Sr": 18.3, "Ag": 21.7, "Zn": 16.5, "Si": 23.2}}, "ground_state": {"method": "r²SCAN", "program": "our DFT code", "energy_above_hull_meV_per_atom": 48, "magnetic_order": "none"}, "run_times": {"this_property": ["Our DFT code, r²SCAN single point with Bader charges (10 atoms, 432 k-points): 33 s on 4 vCPUs (AMD EPYC)."]}}